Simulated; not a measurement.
{"formula": "Fr2Cu3FeF12", "space_group": "C2/m", "property": "relaxed structure and formation energy", "method": {"name": "r²SCAN+U (U = 2.5 eV on Fe)", "program": "dft", "known_error": "On oxides and halides with a U in our tests, it missed measured formation enthalpies by 0.03 eV per atom and volumes by 1% on average."}, "notes": ["DFT took every step of the relaxation. No distortion of lower symmetry was looked for, except any that an order of spins or orbitals brings, so the crystal may be unstable against one.", "The values with spin–orbit coupling rest on a further run, with no atom moved and the spins started along c. All the others leave it out.", "The hull is built from a list of measured and predicted phases of these elements, in the same method. Most of those were relaxed by a learned potential and then loosely by DFT, which in a few left the potential's cell as it was.", "The energies of the metals with a U, and of O₂, F₂ and Cl₂, each have a shift that is fitted to measured formation enthalpies.", "In our tests on fluorides of Cr and Co, the method favoured the metal's higher valence by about 0.2 eV per metal atom, which bears on the energy above the hull.", "A label such as Cu1 counts that element's sites, in the structure's order.", "Nearly all the compounds of Fr from which the hull is built are copies of like elements' compounds, so a missing competing phase is likelier than usual.", "Francium has no stable isotope, so this crystal is radioactive.", "r²SCAN+U can choose the wrong magnetic order, or give one to a crystal that really has none."], "caution": "Some of these results are doubtful; see the notes after them.", "values": {"formation_energy_eV_per_atom": -2.328, "energy_above_hull_meV_per_atom": 0, "band_gap_eV": 0.0, "states_at_fermi_level_per_eV_per_atom": 0.1, "unenhanced_sommerfeld_coefficient_mJ_per_K2_per_mol_of_atoms": 0.24, "density_g_per_cm3": 5.52, "volume_Å3_per_atom": 15.38, "magnetic_order": "ferrimagnetic", "kind_of_order_is_decided_in_this_method": true, "net_moment_μB_per_formula_unit": 3.0, "formation_energy_with_spin_orbit_eV_per_atom": -2.328, "band_gap_with_spin_orbit_eV": 0.0, "states_at_fermi_level_with_spin_orbit_per_eV_per_atom": 0.1, "dimensions_of_bonding": 3, "is_polar": false, "nearest_neighbours_Å": {"Fe–F": 1.89, "Cu–F": 1.9, "Fr–F": 3.05}, "neighbours": {"Fr": "15 F at 3.05 to 3.70 Å [3 more F at 3.87 to 3.93 Å]", "Cu1": "6 F (4 at 1.92 and 2 at 2.18 Å) [CuF₆ octahedron, uneven bonds]", "Cu2": "6 F (2 at 1.90, 2 at 1.95 and 2 at 1.97 Å) [CuF₆ octahedron]", "Fe": "6 F (2 at 1.89 and 4 at 1.96 Å) [FeF₆ octahedron]", "F1": "1 Fe at 1.89 Å, 1 Cu at 2.18 Å (Fe–F–Cu 133°) and 3 Fr (1 at 3.05 and 2 at 3.68 Å)", "F2 and F4": "2 Cu at 1.90 to 1.95 Å (139 to 140° apart) and 1 Fr at 3.07 to 3.23 Å", "F3": "1 Fe at 1.96 Å, 1 Cu at 1.97 Å (Fe–F–Cu 141°) and 2 Fr at 3.30 and 3.58 Å"}, "shortest_distances_of_other_pairs_Å": {"Cu–Cu": 3.59, "Cu–Fe": 3.69}, "lowest_mixture_of_other_formulas": [{"formula": "FrCu2F6", "space_group": "I4_1/amd", "share_of_atoms": 0.5, "formation_energy_eV_per_atom": -2.139, "structure_is_by_analogy": true}, {"formula": "FrCuFeF6", "space_group": "Imma", "share_of_atoms": 0.5, "formation_energy_eV_per_atom": -2.509, "structure_is_by_analogy": true}], "energy_above_that_mixture_meV_per_atom": -4}, "structure": {"cell": {"a": 12.362, "b": 7.313, "c": 7.462, "beta": 124.82}, "sites": [["Fr", "4i", 0.3809, 0, 0.6377], ["Cu", "2a", 0, 0, 0], ["Cu", "4e", 0.25, 0.25, 0], ["Fe", "2c", 0, 0, 0.5], ["F", "4i", 0.08, 0, 0.3462], ["F", "4i", 0.3167, 0, 0.0573], ["F", "8j", 0.1226, 0.1925, 0.6892], ["F", "8j", 0.1241, 0.1889, 0.0598]], "relaxed_in": "r²SCAN+U (U = 2.5 eV on Fe)", "before_relaxation": {"source": "a guess, made by putting other elements into another crystal's structure, with its cell estimated from like compounds, by learned potentials and a fit to DFT's volumes", "space_group": "R-3m", "cell": {"a": 7.169, "c": 18.825}, "sites": [["Fr", "6c", 0, 0, 0.3801], ["Cu", "9d", 0.5, 0, 0.5], ["Fe", "3a", 0, 0, 0], ["F", "18h", 0.1284, 0.8716, 0.9421], ["F", "18h", 0.1296, 0.8704, 0.1871]]}}, "notes_on_the_results": {"notes": ["The states at the Fermi level are averaged over about 0.1 eV. Its bands overlap so little that this average may be what gives it most of them, so they and the Sommerfeld coefficient are only rough.", "The crystal's relaxation began in space group R-3m with 18 atoms in the primitive cell, and didn't keep that symmetry.", "Through its 6 F, each Cu shares corners with 4 Cu (Cu–F–Cu 139 to 140°) and 2 Fe. Through its 6 F, Fe shares corners with 6 Cu. That count leaves out Fr.", "The formation energy is relative to bcc Fr (a calculated form, as the solid has never been made), fcc Cu, Fe's fitted energy and F₂'s fitted energy.", "No other structure of this formula was found to lie lower.", "Occupations of the d shells' natural orbitals, out of 1 for each spin, with U = 2.5 eV on Fe: Fe, majority 0.99 × 4, 0.98 and minority 0.22, 0.19, 0.09 × 2, 0.07.", "The electrons with a U may settle in several states, and this is the lowest that a search found in this cell.", "Any gap is under 0.05 eV, as the valence and conduction bands touch or nearly do. They are at most 0.01 eV apart.", "With spin–orbit coupling any gap is at most 0.02 eV.", "The crystal comes out as a metal with its U, which suits insulators: a U favours moments, and an order of charges or orbitals that would open a gap can be missed."]}, "run_times": {"relaxation_and_ground_state": ["r²SCAN+U single point, 11 runs (18 atoms): from 31 s (100 k-points, light settings) to 3.2 min (50 k-points, spin-polarised) on 4 vCPUs (Intel Xeon), summing to 14 min.", "r²SCAN+U single point, 36 runs: from 15 s (18 atoms, 100 k-points, spin-polarised, light settings) to 2.8 min (18 atoms, 7×7×7 k-mesh, spin-polarised) on 16 vCPUs, summing to 38 min.", "r²SCAN+U search for the lowest filling of the orbitals, 3 runs (18 atoms, 2×2×2 k-mesh, spin-polarised, light settings): 30 to 75 s each on 4 vCPUs (Intel Xeon), summing to 2.5 min.", "r²SCAN+U relaxation, 10 runs (spin-polarised): from 88 s (18 atoms, 7×7×7 k-mesh, 2 steps) to 9.8 min (18 atoms, 144 k-points, 10 steps) on 16 vCPUs, summing to 56 min.", "r²SCAN+U single point with band energies, 4 runs (18 atoms, 7×7×7 k-mesh, spin-polarised): from 2.2 min (bands at 37 k-points) to 4.1 min (bands at 242 k-points) on 16 vCPUs (Intel Xeon), summing to 12 min.", "r²SCAN+U single point with density of states (18 atoms, 4×4×4 k-mesh, 8×8×8 k-mesh for the density of states, spin-polarised): 84 s on 16 vCPUs (Intel Xeon).", "r²SCAN+U+SOC single point with density of states (18 atoms, 4×4×4 k-mesh, 8×8×8 k-mesh for the density of states): 19 min on 16 vCPUs (Intel Xeon).", "r²SCAN+U+SOC single point with band energies (18 atoms, 4×4×4 k-mesh, bands at 16 k-points): 6.2 min on 16 vCPUs (Intel Xeon).", "Together these used 36 vCPU-hours."]}}